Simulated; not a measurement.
{"formula": "AgScS2", "space_group": "R3m", "property": "band gap", "method": {"name": "HSE06, without phonons or spin–orbit coupling, but for the values that name the coupling", "program": "dft", "known_error": "In our tests on 80 compounds of Cu or Ag, HSE06 missed the measured gap by 0.35 eV on average, and was usually too narrow."}, "notes": ["HSE06's band edges were sought on its k-mesh, at points where the ground state's bands lie at or near their edges, and where its own levels pointed to a narrower gap. So a place that symmetry doesn't fix is usually taken from those bands, and is only rough.", "Coordinates of k are in the reciprocal axes of the conventional cell."], "caution": "The crystal's structure or ground state is in some doubt; see the notes after the results.", "values": {"band_gap_eV": 2.42, "gap_type": "indirect", "valence_top_at": "near k = (0.14, 0.14, 0)", "conduction_bottom_at": "near k = (0.47, 0, 0.92)", "least_direct_gap_eV": 3.11, "least_direct_gap_at": "near k = (0, 0.34, 0.02)", "band_gap_with_spin_orbit_eV": 2.39}, "structure": {"cell": {"a": 3.721, "c": 19.568}, "sites": [["Ag", "3a", 0, 0, 0], ["Sc", "3a", 0, 0, 0.1671], ["S", "3a", 0, 0, 0.574], ["S", "3a", 0, 0, 0.7599]], "relaxed_in": "r²SCAN", "starting_structure": "a calculated one from the Alexandria database"}, "ground_state": {"method": "r²SCAN", "program": "dft", "energy_above_hull_meV_per_atom": 39, "band_gap_eV": 1.73, "magnetic_order": "none"}, "notes_on_the_results": {"notes": ["The gap with spin–orbit coupling is HSE06's, less the 0.03 eV that the coupling takes from the gap in r²SCAN on this structure.", "The remaining notes are on the crystal's structure and ground state.", "The crystal lies 39 meV per atom above another structure of this formula, one from Alexandria in space group C2."]}, "run_times": {"this_property": ["HSE06 single point with band energies (4 atoms, 108 k-points, bands at 7 k-points): 9 s on 16 vCPUs (AMD EPYC).", "r²SCAN+SOC single point with band energies (4 atoms, 108 k-points, with a search for the band edges over many further k-points): 18 s on 4 vCPUs (Intel Xeon).", "Together these used 3.6 vCPU-minutes.", "Of these, the runs added for a study of the band edges with spin–orbit coupling (methods run: r²SCAN+SOC) used 72 vCPU-seconds.", "A calculation may also rest on runs that weren't added for it."]}}